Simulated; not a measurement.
{"step": "CCHCCHCO* → CHCCHC* + CO*", "face": "Co(0001)", "about": "Part of a network of reactions for the thermal atomic layer deposition of Co on itself. The slab was cut from the crystal at rev-vdW-DF2's lattice (a = 2.478, c = 4.003 Å), and is 6.0 Å thick, with its lowest 50% of atoms held. It's a magnet in rev-vdW-DF2, with up to 1.7 μB on an atom, and the learned potentials that proposed its structures take no spin. In rev-vdW-DF2's tests of this slab with Cl, CO and an adatom, a finer k-mesh than the energies' moved an energy of adsorption by up to 0.02 eV (1.2%), a wider cell (where the site was the same) by 0.01 eV (0.7%), and more held layers by 0.02 eV (0.9%), where the percentages are of those energies' mean size. r²SCAN+rVV10 makes the clean slab a stronger magnet than rev-vdW-DF2 does (1.80 μB an atom against 1.67), and can stand apart on it: counted from CH₄ and H₂, it puts a C atom 0.67 eV higher, against at most 0.13 on the pure metals without spin.", "method": "Plane-wave PAW DFT in our DFT code. rev-vdW-DF2 made the structures and vibrations, from starts that learned potentials proposed, and r²SCAN+rVV10, optB88-vdW and RPBE are single points on those structures. optB88-vdW is close kin to rev-vdW-DF2, so their agreement shows little, and RPBE has no dispersion, so it binds large fragments too weakly. A star marks what is adsorbed. Each fragment is alone in its cell on a clean face, where a film that grows is crowded and rough. Energies are electronic, with no zero-point energy unless they say so. The slab is Co64, with its lowest 32 atoms held, in a cell of 0.85 nm² by 22.5 Å, with a dipole correction. Its k-mesh is 2×2 shifted for structures and 3×3 shifted for energies, which are extrapolated from a Gaussian smearing of 0.2 eV. Each energy had a search for lower electronic states. rev-vdW-DF2's also tested for a magnet, and the other methods have spin only where it found one. Wavenumbers are with the slab held still, so by the reduced mass the stretch of a bond to one of its atoms is too low, by up to about half where that atom is much the lighter. Reactants and products are each at their lowest found, and apart, from runs that aren't among those timed here. Atoms count as bonded within 1.22 times the sum of their covalent radii plus 0.1 Å, and hollows of different stacking aren't told apart.", "search": "The learned potential PET-MAD began 18 scans and 40 guesses with the bonds half made, and refined the lowest, which it also tried at 24 other places. Another learned potential climbed from 32 copies of the lowest tops. DFT tried 3 of the lowest paths, and a lower one may exist. Moves between sites and conformers are taken to be faster than the step. One calculator jumped between all these structures, which is the likely cause of any warning on its trajectory's energy.", "known_errors": ["Against 15 barriers of small molecules on Ru, Rh, Ir and NiAl, derived from measurements (three are those of functionals that match molecular beams, one of them RPBE), the mean absolute error was 0.41 eV (46% of the mean size) in rev-vdW-DF2, 0.50 (55%) in r²SCAN+rVV10, 0.35 (39%) in optB88-vdW and 0.16 (18%) in RPBE. On average rev-vdW-DF2 put the 7 from the gas 0.56 eV (77%) too low, the 5 splittings on the surface 0.29 eV (31%) too low and the 3 recombinations 0.28 eV (22%) too high. In rev-vdW-DF2, 29 differences between them of over 0.2 eV (0.87 on average) were 58% off, and 86% had the right sign. So rev-vdW-DF2 missed our pass mark (0.2 eV and 25%, with differences under 50% off and 85% right in sign). RPBE met it. Trends between faces are barely tested. No measured case had a halogen, a precursor or a large ligand, or was on Mo or a silicide.", "A random 162 steps were searched again on PET-MAD alone, about three times as hard and from another seed. In rev-vdW-DF2 its top was over 0.1 eV lower (about 14% of a typical barrier) in 24, and that much higher in 11. Only 10 of the lower ones were converged saddles that lead to the products, and those were at most 0.5 eV lower.", "As a test of the program alone, VASP made r²SCAN+rVV10 single points on the same structures for 1099 steps of smaller fragments without spin. Its barriers differed from our DFT code's by a mean 0.004 eV (0.6% of their mean size), and by at most 0.03."], "outcome": "The top is a saddle that was converged on DFT's forces, with a negative curvature along its mode. DFT relaxations from its two sides gave the structures before and after it. Those could stop at 0.05 eV/Å, so either may be a shelf and no true minimum.", "top_above_the_reactants_eV": {"rev-vdW-DF2": 0.58, "r²SCAN+rVV10": 0.69, "optB88-vdW": 0.6, "RPBE": 0.37, "range": "0.32 eV, 57% of their mean size (0.11 eV without RPBE)"}, "reaction_energy_eV": {"rev-vdW-DF2": -0.64, "r²SCAN+rVV10": -0.57, "optB88-vdW": -0.59, "RPBE": -0.76, "range": "0.19 eV, 30% of their mean size (0.07 eV without RPBE)", "signs": "agree"}, "rates": {"about": "By transition-state theory, at kT/h over the highest in free energy of the top and the two sides, with no tunnelling, diffusion or count of equivalent paths. Where two fragments meet, a constant is per site, and is to be multiplied by both coverages. The adsorbate's atoms vibrate harmonically on a rigid slab, with imaginary modes and those under 50 cm⁻¹ raised to that, which understates the entropy of what is loosely bound.", "°C": [200, 300, 400], "forward": {"rev-vdW-DF2_zero_point_change_to_the_top_eV": -0.06, "rev-vdW-DF2_prefactor_over_the_top_at_300_°C_per_s": "2.6e+13", "log10_rate_constant_per_s": {"rev-vdW-DF2": [7.8, 8.8, 9.6], "r²SCAN+rVV10": [6.6, 7.9, 8.7], "optB88-vdW": [7.6, 8.7, 9.4], "RPBE": [10.0, 10.6, 11.1], "range": [3.4, 2.7, 2.4], "range_without_RPBE": [1.2, 0.9, 0.9]}}, "backward": {"rev-vdW-DF2_zero_point_change_to_the_top_eV": 0.03, "rev-vdW-DF2_prefactor_over_the_top_at_300_°C_per_s": "3.2e+12", "log10_rate_constant_per_s": {"rev-vdW-DF2": [-0.8, 1.5, 3.1], "r²SCAN+rVV10": [-1.3, 1.1, 2.8], "optB88-vdW": [-0.4, 1.8, 3.4], "RPBE": [0.1, 2.2, 3.7], "range": [1.4, 1.1, 0.9], "range_without_RPBE": [0.9, 0.7, 0.6]}}}, "in_rev-vdW-DF2": {"apart": {"CCHCCHCO*": "C to 3 Co (×3); C to 1 Co (×2); O to 1 Co", "CHCCHC*": "C to 3 Co (×3); C to 1 Co", "CO*": "C to 3 Co"}, "along_the_path": {"before": {"eV_against_the_top_on_the_structures_mesh": -0.02, "parting_C5–C7_Å": 1.55, "bonded": "C to 3 Co (×2); C to 1 Co (×2); C to 2 Co"}, "top": {"eV_against_the_top_on_the_structures_mesh": 0.0, "parting_C5–C7_Å": 1.71, "bonded": "C to 3 Co (×2); C to 1 Co (×2); C to 2 Co"}, "after": {"eV_against_the_top_on_the_structures_mesh": -1.3, "parting_C5–C7_Å": 3.0, "bonded": "C to 3 Co (×4); C to 1 Co"}}, "at_the_top": {"bonds_to_the_slab_Å": {"C1–Co(s)": [1.87, 1.88, 1.91], "C2–Co(s)": [2.08], "C4–Co(s)": [1.89, 2.19, 2.22], "C5–Co(s)": [2.02, 2.14], "C7–Co(s)": [1.77]}, "own_bonds_Å": {"C1–C2": 1.43, "C2–H3": 1.1, "C2–C4": 1.44, "C4–C5": 1.44, "C5–H6": 1.1, "C5–C7": 1.71, "C7–O8": 1.19}, "bader_charge_e": -1.21, "bader_charges_e": {"C1": -0.52, "C2": -0.06, "H3": 0.07, "C4": -0.29, "C5": -0.25, "H6": 0.08, "C7": 0.83, "O8": -1.08}, "work_function_eV": {"clean": 5.21, "with_it": 5.1}, "d_band_centre_of_the_bonded_atoms_when_clean_eV": -1.39, "moment_of_the_cell_μB": {"clean": 106.89, "with_it": 102.77}, "largest_move_of_a_slab_atom_Å": 0.24, "wavenumbers_cm-1": "301i 56 140 218 266 324 364 402 415 444 483 529 548 579 797 820 967 1082 1112 1228 1271 1794 2976 3008", "structure_Å": "C1 0.00 0.00 1.22; C2 0.38 1.14 2.00; H3 -0.18 1.48 2.87; C4 1.49 1.89 1.44; C5 2.13 3.14 1.74; H6 1.83 3.80 2.57; C7 3.82 2.99 1.93; O8 4.35 2.74 2.96; Co(s) -1.32 -0.77 0.13; Co(s) 1.19 -0.83 0.03; Co(s) -0.10 1.46 -0.01; Co(s) 2.45 1.27 -0.06; Co(s) 1.17 3.55 0.01; Co(s) 3.61 3.49 0.24"}}, "doubts": ["Some of these results are doubtful; see the notes after them."], "notes_on_the_results": {"doubts": ["CCHCCHCO* changes the cell's moment by -3.8 μB in rev-vdW-DF2, but by -1.6 in r²SCAN+rVV10, so their magnetic states may differ."]}, "run_times": ["a search for a fragment's poses with the learned potential PET-MAD (72 atoms): 453 s on 16 vCPUs (Intel Xeon).", "a search for a step's saddles with the learned potential PET-MAD (72 atoms): 525 s on 16 vCPUs (AMD EPYC).", "rev-vdW-DF2 search for a saddle and its ends in our DFT code, with the learned potential PET-MAD choosing the steps, 2 runs (72 atoms): 847 to 1,847 s each on 16 vCPUs (Intel Xeon).", "rev-vdW-DF2 relaxation of a slab in our DFT code (64 atoms): 82 s on 16 vCPUs (Intel Xeon).", "rev-vdW-DF2 single point on a slab in our DFT code, with a search for lower electronic states, 3 runs (64 to 72 atoms): 138 to 294 s each on 16 vCPUs (AMD EPYC, Intel Xeon).", "r²SCAN+rVV10 single point on a slab in our DFT code, with a search for lower electronic states, 2 runs (64 to 72 atoms): 235 to 241 s each on 16 vCPUs (AMD EPYC).", "optB88-vdW single point on a slab in our DFT code, with a search for lower electronic states, 2 runs (64 to 72 atoms): 172 to 277 s each on 16 vCPUs (AMD EPYC, Intel Xeon).", "RPBE single point on a slab in our DFT code, with a search for lower electronic states, 2 runs (64 to 72 atoms): 124 to 164 s each on 16 vCPUs (AMD EPYC).", "searches for saddles and their ends with a learned potential, and not DFT (72 atoms): 15 s on one shared H100.", "rev-vdW-DF2 force constants of an adsorbate by finite differences in our DFT code, 2 runs (72 atoms): 1,455 to 1,546 s each on 16 vCPUs (Intel Xeon)."]}